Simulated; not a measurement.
{"formula": "RbSn2(PO4)3", "space_group": "R-3", "property": "band gap", "method": {"name": "HSE06, without phonons or spin–orbit coupling, but for the values that name the coupling", "program": "dft"}, "notes": ["The change that spin–orbit coupling makes to the gap is from HSE06 made self-consistent with it.", "Coordinates of k are in the reciprocal axes of the conventional cell."], "structure": {"cell": {"a": 8.332, "c": 24.115}, "sites": [["Rb", "3a", 0, 0, 0], ["Rb", "3b", 0, 0, 0.5], ["Sn", "6c", 0, 0, 0.1493], ["Sn", "6c", 0, 0, 0.3443], ["P", "18f", 0.0017, 0.2894, 0.2505], ["O", "18f", 0.0299, 0.8265, 0.0955], ["O", "18f", 0.0392, 0.2174, 0.1965], ["O", "18f", 0.0743, 0.8557, 0.3964], ["O", "18f", 0.0896, 0.8593, 0.7042]], "relaxed_in": "r²SCAN", "starting_structure": "a measured one from the Crystallography Open Database"}, "values": {"band_gap_eV": 5.7, "gap_type": "direct", "valence_top_at": "Γ", "conduction_bottom_at": "Γ", "least_direct_gap_eV": 5.7, "band_gap_with_spin_orbit_eV": 5.71, "least_direct_gap_with_spin_orbit_eV": 5.71}, "ground_state": {"method": "r²SCAN", "program": "dft", "energy_above_hull_meV_per_atom": 0, "band_gap_eV": 4.54, "band_gap_with_spin_orbit_eV": 4.54, "magnetic_order": "none"}, "notes_on_the_results": {"notes": ["The valence bands are as high at the zone-boundary point k = (0, 0.5, 1), to within 0.01 eV."], "on_the_method": {"known_error": "In our tests on crystals other than halides to which it gave 4 to 6 eV, HSE06 missed 14 measured band gaps by 0.4 eV on average, nearly always too narrow, and 28 edges of absorption by as much, either way."}}, "run_times": {"this_property": ["HSE06 single point with band energies (36 atoms, 16 k-points, bands at 2 k-points): 42 s on 16 vCPUs (AMD EPYC).", "HSE06 single point (36 atoms, 2×2×2 k-mesh): 16 s on 16 vCPUs (AMD EPYC).", "HSE06+SOC single point (36 atoms, 2×2×2 k-mesh): 1.8 min on 16 vCPUs (AMD EPYC).", "Together these used 44 vCPU-minutes."]}}